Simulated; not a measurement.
{"formula": "La3Ag2Ga3", "space_group": "Cmcm", "property": "relaxed structure and formation energy", "method": {"name": "r²SCAN", "program": "dft", "known_error": "On alloys and other crystals with few anions or none in our tests, it missed measured formation enthalpies by 0.05 eV per atom and volumes by 1.5% on average. Its competing phases and elements may have used any of our builds. Put on one zero, their energies agreed within 0.13 meV per atom in nine of ten, but about one magnetic run in fifty ended in another state."}, "notes": ["A learned potential took the relaxation's first steps, and DFT finished it. No distortion of lower symmetry was looked for, except any that an order of spins or orbitals brings, so the crystal may be unstable against one.", "The hull is built from a list of measured and predicted phases of these elements, in the same method. Most of those were relaxed by a learned potential and then loosely by DFT, which in a few left the potential's cell as it was.", "In our tests the cohesive energies of 22 transition metals missed by 0.4 eV per atom on average, and a compound carries its elements' errors in proportion.", "The states at the Fermi level are averaged over about 0.1 eV.", "A label such as La1 counts that element's sites, in the structure's order.", "The formation energy is relative to double hcp La, fcc Ag and α-Ga.", "Our list of phases has no other structure of this formula, so none was compared."], "structure": {"cell": {"a": 4.685, "b": 10.855, "c": 15.665}, "sites": [["La", "4c", 0, 0.1175, 0.25], ["La", "8f", 0, 0.388, 0.1062], ["Ag", "8f", 0, 0.3113, 0.5998], ["Ga", "4c", 0, 0.8268, 0.25], ["Ga", "8f", 0, 0.1007, 0.0403]], "relaxed_in": "r²SCAN", "before_relaxation": {"source": "a calculated one from the Alexandria database", "space_group": "Cmcm", "cell": {"a": 4.702, "b": 10.879, "c": 15.647}, "sites": [["La", "4c", 0, 0.1216, 0.25], ["La", "8f", 0, 0.393, 0.1072], ["Ag", "8f", 0, 0.3057, 0.5987], ["Ga", "4c", 0, 0.8323, 0.25], ["Ga", "8f", 0, 0.1033, 0.0398]]}}, "values": {"formation_energy_eV_per_atom": -0.559, "energy_above_hull_meV_per_atom": 37, "cohesive_energy_eV_per_atom": 3.82, "band_gap_eV": 0.0, "states_at_fermi_level_per_eV_per_atom": 0.69, "unenhanced_sommerfeld_coefficient_mJ_per_K2_per_mol_of_atoms": 1.63, "density_g_per_cm3": 7.02, "volume_Å3_per_atom": 24.89, "magnetic_order": "none", "dimensions_of_bonding": 3, "is_polar": false, "nearest_neighbours_Å": {"Ga–Ga": 2.53, "Ag–Ga": 2.7, "La–Ga": 3.16, "La–Ag": 3.19}, "neighbours": {"La1": "5 Ga (1 at 3.16, 2 at 3.26 and 2 at 3.29 Å), 4 Ag at 3.41 Å and 6 La (2 at 3.70 and 4 at 4.09 Å)", "La2": "4 Ag (2 at 3.19, 1 at 3.27 and 1 at 3.33 Å), 7 Ga (3 at 3.28, 2 at 3.32 and 2 at 3.45 Å) and 4 La (1 at 3.70, 2 at 4.09 and 1 at 4.12 Å)", "Ag": "4 Ga (2 at 2.70, 1 at 2.79 and 1 at 3.17 Å) and 6 La at 3.19 to 3.41 Å", "Ga1": "2 Ag at 2.79 Å (115° apart) and 7 La (1 at 3.16, 2 at 3.26 and 4 at 3.32 Å)", "Ga2": "1 Ga at 2.53 Å, 3 Ag (2 at 2.70 and 1 at 3.17 Å) and 6 La (3 at 3.28, 1 at 3.29 and 2 at 3.45 Å)"}, "lowest_mixture_of_other_formulas": [{"formula": "LaAgGa", "space_group": "Imm2", "share_of_atoms": 0.75, "formation_energy_eV_per_atom": -0.565, "structure_is_by_analogy": true}, {"formula": "LaGa", "space_group": "Cmcm", "share_of_atoms": 0.25, "formation_energy_eV_per_atom": -0.69, "structure_is_from": "the Materials Project"}], "energy_above_that_mixture_meV_per_atom": 37}, "notes_on_the_results": {"notes": ["No lower state came from starting with parallel or opposed spins."]}, "run_times": {"relaxation_and_ground_state": ["The learned potential PET-MAD, first guess at the structure, which DFT may not use (16 atoms): 11 s on 4 vCPUs (Intel Xeon).", "r²SCAN single point, 2 runs (16 atoms): 44 s (96 k-points, light settings) and 78 s (30 k-points, spin-polarised) on 4 vCPUs (Intel Xeon).", "r²SCAN single point, 10 runs: from 12 s to 35 s (both of those: 16 atoms, 96 k-points, spin-polarised, light settings) on 16 vCPUs, summing to 3.3 min.", "r²SCAN relaxation (16 atoms, 120 k-points, 6 steps): 26 s on 16 vCPUs (Intel Xeon).", "r²SCAN single point with band energies (16 atoms, 120 k-points, bands at 150 k-points): 22 s on 16 vCPUs (AMD EPYC).", "Together these used 75 vCPU-minutes."]}}